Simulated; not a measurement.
{"formula": "Gd2NCl3", "space_group": "Pbcn", "property": "dielectric response", "method": {"name": "r²SCAN finite displacements for the vibrations and the Born charges, by forces and Berry phases, and HSE06 perturbation theory for the electronic permittivity, at 0 K, in its magnetic order", "program": "dft", "known_error": "In our tests of this method on magnetic insulators in which HSE06 gave a value, most of them with a U, the electronic permittivity was typically 5% from the measured one (12 crystals, whose mean errors reached 10%), and the static one typically 7% (15, many measured at room temperature, whose mean errors reached 21%)."}, "notes": ["Perturbation theory here doesn't take r²SCAN with spin, so the electronic permittivity is HSE06's, on the same structure.", "The indices and the reflectance, at normal incidence, hold well below the gap and above the vibrations, and the polarisability is by Clausius and Mossotti's relation. A single permittivity is a mean over directions, and the single index and the reflectance follow from the mean electronic permittivity. The principal indices are listed lowest first, and the birefringence is their spread.", "Tensors have x along a and y in the plane of a and b, and a Born tensor is that of the atom at its site's listed position, with a row for each direction of the field. An element's sites are numbered in the structure's order.", "The listed frequencies are harmonic, at Γ and transverse, with each degenerate set given once. Stability away from Γ wasn't calculated.", "The remaining notes are on the crystal's structure and ground state.", "The gap of a halide in r²SCAN is typically 25 to 35% too narrow, by our tests.", "r²SCAN can choose the wrong magnetic order, or give one to a crystal that really has none."], "values": {"static_permittivity": 11.6, "electronic_permittivity": 3.95, "ionic_permittivity": 7.62, "refractive_index": 1.99, "principal_refractive_indices": [1.958, 1.961, 2.045], "birefringence": 0.087, "reflectance_below_the_gap": 0.109, "electronic_polarisability_Å3_per_formula_unit": 16.0, "static_permittivity_tensor": [[9.44, 0, 0], [0, 10.4, 0], [0, 0, 14.9]], "electronic_permittivity_tensor": [[3.85, 0, 0], [0, 3.83, 0], [0, 0, 4.18]], "born_charges_e": [{"site": "Gd", "mean": 3.74, "tensor": [[3.58, 0.48, -0.05], [0.38, 3.53, 0.15], [-0.04, 0.01, 4.1]]}, {"site": "N", "mean": -3.37, "tensor": [[-2.89, 0, -0.01], [0, -2.68, 0], [-0.09, 0, -4.54]]}, {"site": "Cl1", "mean": -1.34, "tensor": [[-0.75, 0, 0.02], [0, -2.0, 0], [0.03, 0, -1.26]]}, {"site": "Cl2", "mean": -1.38, "tensor": [[-1.76, -0.57, -0.29], [-0.71, -1.19, 0.01], [-0.32, 0.11, -1.2]]}], "infrared_active_frequencies_cm-1": [35, 49, 63, 92, 101, 107, 108, 111, 116, 121, 131, 138, 138, 172, 175, 177, 194, 213, 228, 231, 399, 400, 491, 519, 567], "permittivity_that_each_adds": [0.01, 0.85, 0.41, 0.0, 0.24, 0.1, 0.37, 0.22, 0.02, 0.2, 0.82, 0.0, 0.02, 0.41, 0.54, 0.69, 0.09, 0.21, 0.08, 0.71, 0.01, 1.19, 0.23, 0.22, 0.01], "other_optical_frequencies_cm-1": [48, 50, 53, 63, 70, 73, 90, 95, 97, 101, 103, 109, 110, 111, 114, 126, 130, 133, 137, 142, 156, 159, 165, 171, 177, 177, 179, 192, 199, 203, 205, 229, 239, 247, 287, 292, 292, 391, 391, 414, 414, 498, 603, 607], "highest_polar_longitudinal_frequency_cm-1": 579}, "structure": {"cell": {"a": 13.065, "b": 6.738, "c": 6.144}, "sites": [["Gd", "8d", 0.0916, 0.1731, 0.0069], ["N", "4c", 0, 0.9905, 0.25], ["Cl", "4c", 0, 0.4992, 0.25], ["Cl", "8d", 0.2198, 0.1382, 0.3928]], "relaxed_in": "r²SCAN", "starting_structure": "a calculated one from the Materials Project"}, "ground_state": {"method": "r²SCAN", "program": "dft", "energy_above_hull_meV_per_atom": 0, "magnetic_order": "antiferromagnetic"}, "notes_on_the_results": {"notes": ["Of the 7.62 that the ions add to the mean permittivity, 1.19 comes from the vibration at 400 cm⁻¹ (kinetic energy 96% N), 0.85 from that at 49 cm⁻¹ (92% Cl) and 0.82 from that at 131 cm⁻¹ (86% Cl and 14% Gd). The polar vibrations' mean frequency, weighted by what each adds and taken over inverse squares, is 106 cm⁻¹.", "The lowest optical vibration's kinetic energy is 83% Gd and 14% Cl, and the highest one's 99% N.", "The structure's symmetry forbids piezoelectricity.", "For comparison, the crystal was relaxed again and calculated wholly in PBEsol. Its volume there is 3.5% smaller. Its gap on the k-mesh is then 2.48 eV. That gives a mean electronic permittivity of 4.72 and a static one of 12.5, with the lowest vibration at 35 cm⁻¹. That relaxation, and any run in PBEsol with phonons or Berry phases, count in this record's times, but not in its values."]}, "run_times": {"this_property": ["r²SCAN finite-difference Γ-point phonons with their ground state (24 atoms, 18 k-points, spin-polarised): 11 min on 16 vCPUs (AMD EPYC).", "r²SCAN single point with Berry-phase polarisation, 19 runs (24 atoms, 32 k-points, spin-polarised): 26 to 42 s each on 16 vCPUs (AMD EPYC), summing to 11 min.", "HSE06 single point (24 atoms, 8 k-points, spin-polarised): 55 s on 16 vCPUs (AMD EPYC).", "HSE06 DFPT permittivity and Born charges with their ground state (24 atoms, 8 k-points, further k-points of its own for the field's response, spin-polarised): 15 min on 32 vCPUs (AMD EPYC).", "PBEsol single point (24 atoms, 18 k-points, spin-polarised): 31 s on 4 vCPUs (AMD EPYC).", "PBEsol single point (24 atoms, 72 k-points, spin-polarised): 26 s on 16 vCPUs (AMD EPYC).", "PBEsol relaxation (24 atoms, 18 k-points, spin-polarised, 6 steps): 12 s on 16 vCPUs (AMD EPYC).", "PBEsol single point with band energies, 3 runs (24 atoms, 72 k-points, spin-polarised): from 23 s (bands at 25 k-points) to 58 s (bands at 76 k-points) on 16 vCPUs, summing to 2.1 min.", "PBEsol DFPT Γ-point phonons, permittivity and Born charges with their ground state (24 atoms, 36 k-points, further k-points of its own for the field's response, spin-polarised): 6.1 min on 16 vCPUs (AMD EPYC).", "Together these used 17 vCPU-hours."]}}